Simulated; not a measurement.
{"formula": "Pr3CoGe2", "space_group": "Pnma", "property": "electric field gradients and quadrupole couplings", "method": {"name": "r²SCAN", "program": "our DFT code", "known_error": "In our tests on 74 crystals, none a known magnet or with a U, 83 quadrupole couplings lay typically 10% from the measured ones, but small ones can be far off, and in four salts with nearly degenerate d orbitals Fe's Mössbauer splittings were mostly 1.6 to 3 times too large."}, "notes": ["The gradients are for atoms at rest. Vzz is the tensor's principal value of largest size. A coupling is the size of eQVzz/h, for the isotope's tabulated quadrupole moment Q (Stone, IAEA, INDC(NDS)-0833, 2021). A site's number counts its element's sites in the structure's order.", "The gradients are those of the magnetic state, whose order, uneven filling of the orbitals or slight distortion can give a site a gradient or an asymmetry that the structure's symmetry forbids. Where it makes a site's atoms differ, the largest is given. An NQR line leaves out the hyperfine field of that order, which would split it.", "In our tests on five metals of lanthanides with 4f in the core, each relaxed in both codes, our DFT code's and VASP's gradients at atoms other than the lanthanide and Pt differed by up to a quarter, and small ones and their asymmetries by more.", "Any hyperfine field from the 4f moments of Pr is left out.", "The remaining notes are on the crystal's structure and ground state.", "Pr is calculated as trivalent, with its 4f electrons held in the core, so their moment and levels are left out. Its PAW file is pslibrary's, regenerated with an added f projector that was set by agreement with VASP.", "r²SCAN puts the magnetic metals Cr, Fe and Co too low in energy beside many of their compounds, so one that has been made can seem unstable, most of all where that element is among its competing phases.", "r²SCAN can give a metal moments that are too large, or that the real one lacks, and can choose the wrong order."], "caution": "Some of these results are doubtful; see the notes after them.", "values": {"sites": {"Pr1": {"Vzz_1e21_V_per_m2": null}, "Pr2": {"Vzz_1e21_V_per_m2": null}, "Pr3": {"Vzz_1e21_V_per_m2": null}, "Co": {"Vzz_1e21_V_per_m2": 7.33, "asymmetry": 0.04, "Vzz_axis": "at 79° to its shortest bond (to Ge)", "isotope": "59Co", "quadrupole_coupling_size_MHz": 74.4, "highest_NQR_line_MHz": 15.9}, "Ge1": {"Vzz_1e21_V_per_m2": 3.61, "asymmetry": 0.07, "isotope": "73Ge", "quadrupole_coupling_size_MHz": 17.1, "highest_NQR_line_MHz": 2.85}, "Ge2": {"Vzz_1e21_V_per_m2": -1.12, "asymmetry": 0.78, "isotope": "73Ge", "quadrupole_coupling_size_MHz": 5.31, "highest_NQR_line_MHz": 0.841}}}, "structure": {"cell": {"a": 12.038, "b": 4.319, "c": 11.688}, "sites": [["Pr", "4c", 0.056, 0.25, 0.1302], ["Pr", "4c", 0.2188, 0.25, 0.8007], ["Pr", "4c", 0.3806, 0.25, 0.0602], ["Co", "4c", 0.1326, 0.25, 0.3738], ["Ge", "4c", 0.3051, 0.25, 0.4936], ["Ge", "4c", 0.4751, 0.25, 0.8175]], "relaxed_in": "r²SCAN", "starting_structure": "a calculated one from the Materials Project"}, "ground_state": {"method": "r²SCAN", "program": "our DFT code", "energy_above_hull_meV_per_atom": 59, "magnetic_order_without_4f_moments": "ferrimagnetic"}, "notes_on_the_results": {"notes": ["In 10²¹ V/m², Vzz comes out as +5.85 (asymmetry 0.58) at Pr1, −7.88 (asymmetry 0.29) at Pr2 and +13.5 (asymmetry 0.26) at Pr3. That isn't given as a value, since the 4f electrons are frozen as a round shell, which leaves out their own gradient.", "Among the atoms of Co, Vzz lies along 2 different directions.", "By Löwdin's projections, Co's d orbitals hold 7.81 electrons, and dxy + dx²−y² − (dxz + dyz)/2 − dz² is −0.06, with z along the axis of Vzz. These counts move charge from anions to cations, so they compare only between sites with like neighbours, and to about 0.03 electron. A positive imbalance makes Vzz more positive, but uneven p orbitals, which aren't counted, often outweigh it.", "At Ge1 and Ge2, a coarser mesh of k-points may change the gradient by up to a quarter, or by 0.04 × 10²¹ V/m² where it is small."]}, "run_times": {"this_property": ["Our DFT code, r²SCAN single point with electric field gradients, 2 runs (24 atoms, spin-polarised): 2.5 min (144 k-points) and 4.2 min (320 k-points) on 16 vCPUs (AMD EPYC).", "Our DFT code, r²SCAN single point (24 atoms, 160 k-points, spin-polarised): 3.1 min on 16 vCPUs (AMD EPYC).", "Together these used 2.6 vCPU-hours."]}}